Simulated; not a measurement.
{"title": "HF adding across the Si–N back bond (to *NH) of (*N)₂(*NH)Si(NH₂), on β-Si₃N₄(0001) with 6.0 NH₂ and 6.0 NH per nm²", "sort": "addition across a back bond", "process": "chemical etching, by neutral molecules or atoms in a vacuum, with no ions, light or solvent", "equation": "(*N)₂(*NH)Si(NH₂) + HF(g) → (*N)₂SiF(NH₂)···*NH₂", "notation": "A star marks an atom that is bound to the rest of the solid, a dot a dangling bond, and (g) one molecule or atom in the gas.", "surface": "β-Si₃N₄(0001) with 6.0 NH₂ and 6.0 NH per nm².", "molecules": ["HF, hydrogen fluoride"], "series": [{"series": "A molecule breaks one of a surface atom's bonds (the proton's relay: none; the surface: β-Si₃N₄(0001) with 6.0 NH₂ and 6.0 NH per nm²; the site: 1; the bond: to *NH (a back bond); the atom's end groups: (NH₂); the atom's bonds to the solid: 3)", "what_changes": "the etchant", "here": "HF"}, {"series": "A molecule breaks one of a surface atom's bonds (the etchant: HF; the surface: β-Si₃N₄(0001) with 6.0 NH₂ and 6.0 NH per nm²; the site: 1; the bond: to *NH (a back bond); the atom's end groups: (NH₂); the atom's bonds to the solid: 3)", "what_changes": "the proton's relay", "here": "none"}, {"series": "A molecule breaks one of a surface atom's bonds (the etchant: HF; the proton's relay: none; the surface: β-Si₃N₄(0001) with 6.0 NH₂ and 6.0 NH per nm²; the site: 1; the atom's end groups: (NH₂); the atom's bonds to the solid: 3; the kind of bond: one to the solid)", "what_changes": "the bond", "here": "to *NH (a back bond)"}, {"series": "A molecule breaks one of a surface atom's bonds (the etchant: HF; the proton's relay: none; the surface: β-Si₃N₄(0001) with 6.0 NH₂ and 6.0 NH per nm²; the site: 1; the bond: to *NH (a back bond); the atom's bonds to the solid: 3)", "what_changes": "the atom's end groups", "here": "(NH₂)"}, {"series": "A molecule breaks one of a surface atom's bonds (the etchant: HF; the proton's relay: none; the atom's end groups: (NH₂); the atom's bonds to the solid: 3; the kind of bond: one to the solid)", "what_changes": "the surface and its site, and where an atom has unlike bonds the one that breaks", "here": "β-Si₃N₄(0001) with 6.0 NH₂ and 6.0 NH per nm²; site 1; (*N)₂(*NH)Si(NH₂); bond to *NH (a back bond)"}], "method": {"slab": "The slab was cut from the bulk crystal, with five atomic planes. Its lowest layers are held at the bulk's places, and their cut bonds are capped with H. Its top was annealed with the learned potential PET-MAD-S 1.6, and r²SCAN+rVV10 then chose among several forms. For this record DFT relaxed all but the 60 held atoms of the slab's 159 (Si₄₅N₆₉H₄₅), in a periodic cell of 13.16 by 13.16 Å at 120° (1.50 nm²) that is 25 Å high.", "dft": "Plane-wave PAW DFT, with a cutoff of 570 eV (around which the plane waves fade out), the Γ point alone, Gaussian smearing of 0.01 eV and a dipole correction. Each gas is one molecule in a box, at the same cutoff. Structures were converged on r²SCAN+rVV10's own forces, to 0.03 eV/Å unless a doubt says otherwise, by our optimiser, in which a learned potential only chooses the next point. Each energy is then a single point with a search for lower electronic states, magnetic ones included. The values in HSE06-D3(BJ), rev-vdW-DF2, RPBE and ωB97M-V are such single points on r²SCAN+rVV10's structures, and not those methods' own minima or saddles. RPBE has no dispersion term, so can put a state that dispersion binds, as it does a large adsorbed molecule, far too high.", "search": "Paths were searched with the potential PET-MAD (PET-MAD-S 1.6, learned from r²SCAN without spin), with D3(BJ) added. From 1 choice of reacting atoms it relaxed 154 poses with the bonds half made, tried to climb from 4 of them to saddles, and drove the bonds from 42 other starts, and found 2 paths, repeats included. One of the lowest paths was then tried in DFT. Each saddle has a negative curvature in DFT, and was followed down on both sides. A lower path, or another reaction altogether, may exist. Any barrier between the gas and the path's start wasn't searched for in DFT. Beside those counts, a second search from 23 new starts, with another learned potential, offered DFT no further path. The lowest product was also sought by a second search, from new starts. Adsorbed forms were then sought again, by 230 relaxations on PET-MAD, this time also keeping those in which a proton passes to a base. Some began on the nearby NH₂ groups, which was only tried for hydrogen halides. DFT relaxed none of the new forms.", "clusters": "A value “on a cluster” is the slab's in ωB97M-V, plus the named method's less ωB97M-V's on H11FN4Si2, which is cut from each structure around the reacting atoms, with H on its 7 cut bonds. A gas is its own cluster. Those runs are the DFT code's, all-electron and scalar-relativistic, with the functionals in x2c-TZVPPall with added diffuse functions, and with no counterpoise correction. CCSD(T) is on restricted Hartree–Fock orbitals, with a frozen core and frozen natural orbitals, in x2c-TZVPPall, and MP2 adds the step to x2c-QZVPPall with diffuse functions, without extrapolating. Whatever the cluster leaves out, such as most of a molecule's binding by dispersion, stays the hybrid's. As a test of the cut, the change from r²SCAN+rVV10 to ωB97M-V in the reaction energy differs by 0.04 eV between cluster and slab, or 22% of that value.", "zero_point_terms": "They are harmonic, from the vibrations of 11 atoms at and around the reacting bonds, with all the others held.", "warnings": "The optimiser's points go through the program's interface for dynamics, which can warn of a trajectory's energy whenever the search jumps to an unrelated structure. A real change of electronic state at a given structure shows against its single point, and is then listed as a doubt."}, "known_errors": ["Where 17 saddles from the same search were set against experiments, mostly for small molecules on silicon and metals, r²SCAN+rVV10's energy from the gas was off by 0.38 eV on average (70% of their mean size), and too low in 16. Against seven measured activation energies of eliminations from silanes, halodisilanes and germanes in the gas, r²SCAN+rVV10 with zero-point terms was off by 0.18 eV on average (8%), and missed our mark on the changes between like reactions (0.28 eV off, or about 100% of their mean size). On those molecules ωB97M-V (7%) and CCSD(T) (5%) met our marks. The highest step of one atom's removal didn't predict the measured activation energies of eight whole etches of Si and SiO₂, and missed our mark. Three of those, all by halogens or their atoms, had a stage for which no path to a stable product was found, and the other five were off by 0.8 eV on average (about 80%).", "In a random 44 steps with a whole barrier, a harder search from another seed moved that by a mean 0.04 eV (3%), and lowered no highest saddle by over 0.05 eV, but in two it found only a barrier 0.3 or 0.5 eV (5 or 48%) higher. Of eight with a partial or stray path, it lowered one by 1.05 eV (75% of those barriers' mean). Of 11 with no barrier, it gave a saddle in one. ", "Energies are electronic ones, extrapolated to no smearing, with no zero-point, thermal or entropy terms and no spin–orbit coupling. They hold for this slab and coverage, and the slab's size wasn't varied for this case.", "A lower adsorbed form may still lie nearby. "], "doubts": ["The crystal's own narrow channels run straight through the slab, to its held back.", "Some of these results are doubtful; see the notes after them."], "reacting_bonds": {"mechanism_searched": "The reacting Si atom gains F, and its N gains H. The learned potential found no product in which those two stay apart, so they may keep a dative bond (···).", "site_and_mechanism": "directly", "bonds_to_form": ["Si85–F160", "N99–H161"], "bonds_to_break": ["F160–H161"], "bonds_free_to_break_or_stay": ["Si85–N99"]}, "outcome": "One saddle was found on the path.", "values": [{"quantity": "barrier, for a part of the step", "definition": "The energy of the saddle less that of the adsorbed complex. The path itself starts 0.70 eV above the latter, and no barrier between those two was calculated.", "eV": {"r²SCAN+rVV10": 1.31, "CCSD(T) on a cluster": 1.36, "HSE06-D3(BJ)": 1.45, "rev-vdW-DF2": 1.32, "RPBE": 1.68, "ωB97M-V": 1.29}, "agreement": "The slab's 4 methods with dispersion span 0.16 eV, or 12% of r²SCAN+rVV10's value.", "zero_point_term_to_add_eV": {"r²SCAN+rVV10": 0.03}}, {"quantity": "saddle's energy from the gas, for a part of the step", "definition": "The energy of the saddle less that of the reactants apart. It's negative where the saddle lies below the gas's level.", "eV": {"r²SCAN+rVV10": 0.52, "CCSD(T) on a cluster": 0.73, "HSE06-D3(BJ)": 0.72, "rev-vdW-DF2": 0.58, "RPBE": 1.19, "ωB97M-V": 0.61}, "agreement": "The slab's 4 methods with dispersion agree on the sign, and span 0.20 eV, or 38% of r²SCAN+rVV10's value. RPBE, without dispersion, has the same sign as r²SCAN+rVV10.", "zero_point_term_to_add_eV": {"r²SCAN+rVV10": 0.1}}, {"quantity": "reverse barrier, for a part of the step", "definition": "The energy of the saddle less that of the path's end.", "eV": {"r²SCAN+rVV10": 0.32, "CCSD(T) on a cluster": 0.35, "HSE06-D3(BJ)": 0.34, "rev-vdW-DF2": 0.29, "RPBE": 0.32, "ωB97M-V": 0.29}, "agreement": "The slab's 4 methods with dispersion span 0.05 eV, or 16% of r²SCAN+rVV10's value.", "zero_point_term_to_add_eV": {"r²SCAN+rVV10": -0.05}}, {"quantity": "adsorption energy", "definition": "The energy of the adsorbed complex less that of the reactants apart. It's negative where the gas binds, before it reacts. Only places near the reacting sites were searched.", "eV": {"r²SCAN+rVV10": -0.8, "CCSD(T) on a cluster": -0.63, "HSE06-D3(BJ)": -0.72, "rev-vdW-DF2": -0.73, "RPBE": -0.5, "ωB97M-V": -0.67}, "agreement": "The slab's 4 methods with dispersion agree on the sign, and span 0.13 eV, or 16% of r²SCAN+rVV10's value. RPBE, without dispersion, has the same sign as r²SCAN+rVV10.", "zero_point_term_to_add_eV": {"r²SCAN+rVV10": 0.08}}, {"quantity": "reaction energy", "definition": "The energy of the path's end less that of the reactants apart. It's negative where the step releases energy. The product is the minimum in which this path ends, and may not be the lowest.", "eV": {"r²SCAN+rVV10": 0.2, "CCSD(T) on a cluster": 0.38, "HSE06-D3(BJ)": 0.38, "rev-vdW-DF2": 0.3, "RPBE": 0.87, "ωB97M-V": 0.33}, "agreement": "The slab's 4 methods with dispersion agree on the sign, and span 0.18 eV, or 90% of r²SCAN+rVV10's value. RPBE, without dispersion, has the same sign as r²SCAN+rVV10.", "zero_point_term_to_add_eV": {"r²SCAN+rVV10": 0.15}}], "notes": ["Where two minima follow each other on the path, the saddle between them wasn't located. They can differ in conformation or in bonding.", "A separate search over sites and conformers found no product of this equation alone that lies more than 0.05 eV below this path's.", "No rate is given, since the barrier or the vibrations that were calculated don't support one."], "states": {"about": "All of these are r²SCAN+rVV10's, unless a key names another method. An atom's number is its place in the cell, and a bonded neighbour is any atom within about 1.3 times the sum of the covalent radii, which at a saddle can be a mere contact. Energies count from the surface before the step, with any arriving gas far away. An imaginary wavenumber is from DFT's curvature along a direction that the optimiser's model gave, so its size is a lower limit. Stiff vibrations are the harmonic ones above 1300 cm⁻¹, of the atoms around the reacting bonds alone. A slab's gap and edges are those of the whole thin slab at its k-points, surface states and underside included, so they aren't the material's own. Where a molecule has no bound empty level, its LUMO is a state of its box. The dipole is the whole cell's, and is positive where its positive end is on top.", "in_order": [{"state": "the surface before the step", "is": "a minimum", "lengths_Å": {"Si85–N99": 1.71}, "stiff_vibrations_per_cm": [1535, 3418, 3526, 3625], "bonded_neighbours_Å": {"Si85": "N99 1.71, N94 1.73, N133 1.73, N79 1.73", "N99": "H132 1.02, Si72 1.71, Si85 1.71"}, "bader_charges_e": {"Si85": 3.22, "N99": -2.03}, "gap_eV": {"r²SCAN+rVV10": 3.73, "HSE06-D3(BJ)": 4.21}, "band_edges_from_the_vacuum_eV": {"r²SCAN+rVV10": {"highest_filled": -4.25, "lowest_empty": -0.52}, "HSE06-D3(BJ)": {"highest_filled": -4.84, "lowest_empty": -0.63}}, "dipole_e_Å": 0.76, "angles_deg": {"Si85–N99–Si72": 128}}, {"state": "the arriving gas", "is": "a molecule of HF", "lengths_Å": {"F160–H161": 0.92}, "stiff_vibrations_per_cm": [4095], "bonded_neighbours_Å": {"F160": "H161 0.92", "H161": "F160 0.92"}, "bader_charges_e": {"F160": -0.72, "H161": 0.72}, "homo_lumo_gap_eV": {"r²SCAN+rVV10": 9.73, "HSE06-D3(BJ)": 10.74}}, {"state": "the adsorbed complex", "is": "a minimum off the path, the lowest that was found with the gas whole, which may lie at another site", "energy_eV": -0.8, "lengths_Å": {"F160–H161": 1.02, "H161–N133": 1.47, "H161–Si85": 2.54}, "stiff_vibrations_per_cm": [1589, 2202, 3411, 3507, 3564], "bonded_neighbours_Å": {"Si85": "N99 1.70, N94 1.71, N79 1.73, N133 1.76", "N133": "H139 1.01, H136 1.02, Si85 1.76", "F160": "H161 1.02", "H161": "F160 1.02"}, "bader_charges_e": {"Si85": 3.22, "N133": -1.53, "F160": -0.8, "H161": 0.68, "sum over the atoms from the gas": -0.12}, "gap_eV": {"r²SCAN+rVV10": 3.96, "HSE06-D3(BJ)": 4.49}, "dipole_e_Å": 0.32}, {"state": "the path's start", "is": "a minimum", "energy_eV": -0.1, "lengths_Å": {"Si85–F160": 3.14, "N99–H161": 1.69, "F160–H161": 0.98, "Si85–N99": 1.75}}, {"state": "intermediate 1", "is": "a minimum", "energy_eV": -0.01, "lengths_Å": {"Si85–F160": 3.24, "N99–H161": 1.05, "F160–H161": 1.78, "Si85–N99": 1.84}}, {"state": "the saddle", "is": "a saddle", "energy_eV": 0.52, "lengths_Å": {"Si85–F160": 2.25, "N99–H161": 1.03, "F160–H161": 1.65, "Si85–N99": 1.82}, "angles_deg": {"H161–F160–Si85": 66, "N99–Si85–F160": 70, "F160–H161–N99": 121, "Si85–N99–H161": 96}, "imaginary_wavenumber_per_cm": 270, "stiff_vibrations_per_cm": [1531, 1545, 3134, 3181, 3551, 3662], "bonded_neighbours_Å": {"Si85": "N133 1.72, N79 1.74, N94 1.77, N99 1.82, F160 2.25", "N99": "H132 1.03, H161 1.03, Si72 1.79, Si85 1.82", "F160": "Si85 2.25", "H161": "N99 1.03"}, "bader_charges_e": {"Si85": 3.21, "N99": -1.83, "F160": -0.84, "H161": 0.51, "sum over the atoms from the gas": -0.33}, "gap_eV": {"r²SCAN+rVV10": 3.79, "HSE06-D3(BJ)": 4.27}, "dipole_e_Å": 0.69}, {"state": "the path's end", "is": "a minimum", "energy_eV": 0.2, "lengths_Å": {"Si85–F160": 1.75, "N99–H161": 1.04, "F160–H161": 2.09, "Si85–N99": 1.85}, "stiff_vibrations_per_cm": [1555, 1663, 3071, 3168, 3577, 3687], "bonded_neighbours_Å": {"Si85": "N133 1.74, N79 1.78, N99 1.85, N94 1.87, F160 1.75", "N99": "H132 1.03, H161 1.04, Si72 1.79, Si85 1.85", "F160": "Si85 1.75", "H161": "N99 1.04"}, "bader_charges_e": {"Si85": 3.25, "N99": -1.78, "F160": -0.89, "H161": 0.47, "sum over the atoms from the gas": -0.42}, "gap_eV": {"r²SCAN+rVV10": 3.67, "HSE06-D3(BJ)": 4.16}, "dipole_e_Å": 0.77}]}, "structures": {"about": "Positions in Å of the reacting groups and the atoms that hold them, with the vacuum along +z. The minima and saddles are r²SCAN+rVV10's. The slab is periodic in its plane, so two bonded atoms may be printed a cell apart.", "the path's start": "Si72 -1.15 2.37 11.59; N79 1.98 1.38 11.54; Si85 1.63 2.21 13.00; N94 2.20 3.82 13.14; N99 -0.12 2.25 13.02; H132 -0.46 2.95 13.70; N133 2.34 1.45 14.38; F160 -0.06 0.33 14.86; H161 -0.10 0.94 14.09", "the saddle": "Si72 -1.22 2.43 11.51; N79 1.92 1.35 11.59; Si85 1.51 2.09 13.11; N94 2.15 3.74 13.14; N99 -0.24 2.56 13.01; H132 -0.44 3.43 13.52; N133 2.24 1.50 14.55; F160 0.21 0.35 13.68; H161 -0.60 1.78 13.59", "the path's end": "Si72 -1.23 2.45 11.50; N79 1.92 1.35 11.60; Si85 1.39 1.96 13.19; N94 2.10 3.69 13.13; N99 -0.32 2.63 13.04; H132 -0.43 3.59 13.41; N133 2.25 1.61 14.66; F160 0.46 0.52 13.54; H161 -0.92 2.09 13.70"}, "notes_on_the_results": {"doubts": ["F160–H161 parted between the path's start and intermediate 1, where no saddle was located, so the saddles given are those of other parts of the step.", "The path's start lies 0.70 eV above the adsorbed complex. No path up to it was converged, so a higher saddle may lie there."]}, "run_times": ["search for the lowest product with the learned potential PET-MAD and D3(BJ), 2 runs (161 atoms): 592 to 596 s each on 16 vCPUs (AMD EPYC).", "search for the step's paths with the learned potential PET-MAD and D3(BJ) (161 atoms): 6,702 s on 16 vCPUs (Intel Xeon).", "starts for a second search with the learned potential PET-MAD and D3(BJ) (161 atoms): 1,004 s on 8 vCPUs (AMD EPYC).", "searches for saddles and their ends with a learned potential, and not DFT (161 atoms): 44 s on one shared H100.", "r²SCAN+rVV10 relaxation, with the learned potential PET-MAD choosing the steps, 6 runs (159 to 161 atoms): 33 to 159 s each on 16 vCPUs (AMD EPYC, Intel Xeon).", "r²SCAN+rVV10 single point, with a search for lower electronic states, 10 runs (159 to 161 atoms): 47 to 82 s each on 16 vCPUs (AMD EPYC).", "r²SCAN+rVV10 relaxation of a molecule in the DFT code, with the learned potential PET-MAD choosing the steps (2 atoms): 11 s on 8 vCPUs (AMD EPYC).", "r²SCAN+rVV10 single point of a molecule in the DFT code, with a search for lower electronic states (2 atoms): 17 s on 8 vCPUs (AMD EPYC).", "r²SCAN+rVV10 search for saddles and their ends in the DFT code, with the learned potential PET-MAD choosing the steps (161 atoms): 321 s on 16 vCPUs (AMD EPYC).", "first guesses at the step's saddles with the learned potential PET-MAD and D3(BJ) (161 atoms): 375 s on 16 vCPUs (Intel Xeon).", "relaxations with a learned potential, and not DFT (161 atoms): 33 s on one shared H100.", "checks of the proposed structures with the learned potential PET-MAD and D3(BJ) (161 atoms): 21 s on 8 vCPUs (AMD EPYC).", "rev-vdW-DF2 single point of a molecule in the DFT code, with a search for lower electronic states (2 atoms): 9 s on 8 vCPUs (AMD EPYC).", "RPBE single point of a molecule in the DFT code, with a search for lower electronic states (2 atoms): 6 s on 8 vCPUs (AMD EPYC).", "HSE06-D3(BJ) single point of a molecule in the DFT code, with a search for lower electronic states (2 atoms): 12 s on 8 vCPUs (AMD EPYC).", "ωB97M-V single point of a molecule in the DFT code, with a search for lower electronic states (2 atoms): 30 s on 8 vCPUs (AMD EPYC).", "rev-vdW-DF2 single point, with a search for lower electronic states (159 atoms): 31 s on 16 vCPUs (AMD EPYC).", "RPBE single point, with a search for lower electronic states (159 atoms): 23 s on 16 vCPUs (AMD EPYC).", "HSE06-D3(BJ) single point, with a search for lower electronic states (159 atoms): 17 s on one H200.", "ωB97M-V single point, with a search for lower electronic states (159 atoms): 26 s on one H200.", "rev-vdW-DF2 single points on 3 structures in the DFT code, with a search for lower electronic states (161 atoms): 97 s on 16 vCPUs (AMD EPYC).", "RPBE single points on 3 structures in the DFT code, with a search for lower electronic states (161 atoms): 62 s on 16 vCPUs (AMD EPYC).", "HSE06-D3(BJ) single points on 3 structures in the DFT code, with a search for lower electronic states (161 atoms): 59 s on one H200.", "ωB97M-V single points on 3 structures in the DFT code, with a search for lower electronic states (161 atoms): 93 s on one H200.", "r²SCAN+rVV10 force constants by finite differences in the DFT code, 4 runs (159 to 161 atoms): 334 to 454 s each on 16 vCPUs (AMD EPYC).", "r²SCAN+rVV10 force constants by finite differences in the DFT code (2 atoms): 25 s on 8 vCPUs (AMD EPYC).", "search for adsorbed complexes with the learned potential PET-MAD and D3(BJ), 2 runs (161 atoms): 1,177 to 2,039 s each on 16 vCPUs (AMD EPYC).", "single points of a molecule or a capped cluster in HSE06-D3(BJ), ωB97M-V, r²SCAN+rVV10, in a triple-zeta basis, in the DFT code, 5 runs (2 to 18 atoms): 3 to 10 s each on 8 vCPUs (AMD EPYC).", "CCSD(T) of a molecule or a capped cluster in a triple-zeta basis, with MP2 in a quadruple-zeta one, in the DFT code, 4 runs (16 to 18 atoms): 29 to 35 s each on 16 vCPUs (AMD EPYC).", "CCSD(T) of a molecule or a capped cluster in a triple-zeta basis, with MP2 in a quadruple-zeta one, in the DFT code (2 atoms): 4 s on 8 vCPUs (AMD EPYC)."]}